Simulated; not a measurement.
{"formula": "Y3O4Br", "space_group": "Cmcm", "property": "point defect", "of": {"defect": "F on O's site", "site": ["O", "4c", 0, 0.5666, 0.25]}, "method": {"name": "r²SCAN supercell at one k-point, searched from several starting structures in PBEsol, relaxed in VASP, given its energies by single points in our DFT code, corrected for its size, and set against HSE06's band edges", "program": "VASP 6.6.1 for the supercells' structures, with our DFT code for their energies, our DFT code for the band edges and the permittivity, and pydefect 0.10.1 for the correction", "known_error": "Twenty donors' levels were 0.15 eV from measured ones on average, but the seven deeper than 0.1 eV were 0.4 off and the worst 1.4; formation energies were 0.5 eV off for Schottky and Frenkel pairs, nearly all in halides, and a like calculation of neutral oxygen vacancies was 0.8 eV off. All those tests but the oxygen vacancies' had VASP's energies for the supercells, and not our DFT code's. The cells weren't relaxed again in our DFT code, which would usually change the energies only slightly. A capture's relaxation and emission peak are more sensitive to that."}, "notes": ["The remaining notes are on the crystal's structure and ground state.", "The gap in r²SCAN is typically 20 to 30% too narrow, by our tests."], "caution": "Some of these results are doubtful; see the notes after them.", "structure": {"cell": {"a": 4.064, "b": 11.721, "c": 11.616}, "sites": [["Y", "4c", 0, 0.3819, 0.25], ["Y", "8f", 0, 0.3141, 0.603], ["O", "4c", 0, 0.5666, 0.25], ["O", "4c", 0, 0.809, 0.25], ["O", "8f", 0, 0.27, 0.0896], ["Br", "4a", 0, 0, 0]], "relaxed_in": "r²SCAN", "starting_structure": "a calculated one from the Materials Project"}, "values": {"host_band_gap_eV": 5.77, "stable_charges": [1, 0], "further_charges_may_be_stable": true, "transition_levels": [{"charges": "+1/0", "above_valence_band_eV": 5.22, "below_conduction_band_eV": 0.55, "kind": "electron localised at the defect"}], "formation_energy_with_fermi_level_at_valence_band_top_eV": {"+1": -4.36, "0": 0.86, "-1": 6.68, "-2": 12.5, "-3": 18.6}, "formation_energy_with_fermi_level_in_mid_gap_eV": -1.48, "growth_for_these_energies": {"favours_the_defect": "most", "chemical_potentials_from_elements_at_0_K_eV": {"F": -6.18, "O": -6.45}, "in_equilibrium_with": ["elemental Y", "solid Y₂O₃ from the Materials Project", "solid YOF from the Materials Project"]}, "unpaired_electrons": {"+1": 0, "0": 1}, "capture_of_a_carrier": {"charge_before": 0, "captures": "hole", "zero_phonon_line_eV": 5.22, "relaxation_energy_eV": 1.24, "mean_phonon_energy_meV": 34, "huang_rhys_factor": 36.7, "classical_barrier_to_nonradiative_capture_eV": 3.18, "emission_peak_if_radiative_eV": 3.98, "emission_width_at_300_K_eV": 0.64}}, "ground_state": {"method": "r²SCAN", "program": "our DFT code", "energy_above_hull_meV_per_atom": 0, "magnetic_order": "none"}, "notes_on_the_results": {"notes": ["Charges from +1 to −3 were calculated, in a supercell of 80 atoms whose images lie 11.6 Å apart. There, at one mean-value k-point, away from Γ, VASP relaxed 25 defect structures with PBEsol, and then, with r²SCAN, the best at each charge that the defect held. A relaxation stops, often at its first step in the second functional, once it is predicted to gain under 4 meV more in the first or 8 meV in the second, and that gain is counted. One that runs out of steps may have up to 50 meV left. The size correction (after Kumagai and Oba) uses a static permittivity of 9.4 to 15.0 by axis. Of three sites it is on the one that is lowest at a charge of +1, by 0.31 and 0.44 eV in PBEsol. Its other charges were started only there, and on another site its levels may differ.", "Aligned by the mean electrostatic potential, HSE06's valence-band top lies 0.73 eV below r²SCAN's, and its conduction-band bottom 0.09 eV above r²SCAN's, whose gap is 4.95 eV with the supercell's settings. Unless it is said below, a deep level stays put while those edges move, so its depth changes by that edge's shift.", "The formation energies and levels are from single points in our DFT code with r²SCAN, at the same k-point, on the structures that VASP relaxed: the perfect cell's and the defect's at charges of +1, 0, −1, −2 and −3, and also as the trapped electron distorts it. The elements' energies are our DFT code's too, as the chemical potentials are. The structures, the spins, the orbitals that decide which states count and the relaxation that follows a capture are VASP's. So are r²SCAN's own gap and band edges above, and the energy by which the perfect crystal traps a carrier, which therefore compares only roughly with the energies here.", "At the level (+1/0) the electron is localised on a pair of Y that were 4.17 Å apart. Its energy is taken from the orbital that it fills, in the distorted cell with that orbital empty, since r²SCAN would spread it out, and moves with the conduction-band bottom from r²SCAN to HSE06. It isn't known whether the defect can turn negative, since no starting structure put a second electron into the first one's distortion.", "At a charge of +1, it has 3 Y at 2.26 to 2.35 Å, where O had 3 Y at 2.17 to 2.21 Å. At a charge of 0 the defect has the localised electron. It is shared by two Y, which close from 4.17 to 3.91 Å and hold 38% and 22% of its orbital.", "At a charge of −1 it or the atoms near it can rearrange, but the best such structure that was found misses being stable by 0.05 eV where it comes nearest: it has 3 Y at 2.40 to 2.45 Å, where O had 3 Y at 2.17 to 2.21 Å, and lies 1.1 Å off the site.", "At a charge of 0 the defect can capture a hole from the valence-band top, which frees 5.22 eV. The atoms then move, by 6.8 amu^½ Å in mass-weighted distance, and give 1.24 eV to phonons, so the emission peaks at 3.98 eV. Of that relaxation, 0.31 eV is the correction for the cell's size, mostly for the ions' polarisation beyond it. The motion and its forces are only those within the cell. By the forces that set off that motion, the phonons' mean energy is 34 meV, and so the Huang–Rhys factor is 37. That makes the band 0.48 eV wide at half its height in the cold, and 0.64 eV at 300 K. The two states' parabolas cross 3.2 eV up, which is the classical barrier to capture without light. Any error in HSE06's gap passes into these energies. Stiff modes rule the phonons' mean energy, so the Huang–Rhys factor is a lower bound. The hole is taken from its band's edge, though by this method it first traps itself in this crystal, by 0.57 eV, which would lower the zero-phonon line by as much. In our tests in GaN, this method's emission peaks were 0.15 to 0.9 eV too low.", "Whether the perfect crystal traps an electron as deeply isn't known.", "Br₂, F₂ and O₂ are taken as no richer than at 1000 K and 1 bar, and all else is at 0 K. With the Fermi level less than 4.36 eV above the valence-band top its energy is below zero, so it would form until it had pushed the Fermi level back.", "Only the nearest neighbours are listed, so longer bonds may be left out. HSE06 often makes so wide a gap too narrow, by a few tenths of an eV or, in the widest, by over 2 eV, so levels may lie further from one edge or both than is given, and one just inside the true gap may be missed. The edges' error also passes into the formation energies of charged states, and of those with a shallow or localised carrier."]}, "run_times": {"this_property": ["Our DFT code, r²SCAN single point (16 atoms, 40 k-points): 7 s on 4 vCPUs (Intel Xeon 6975P-C).", "Our DFT code, HSE06 single point with band energies (16 atoms, 24 k-points, bands at 1 k-point): 62 s on 16 vCPUs (AMD EPYC).", "Our DFT code, r²SCAN single point with band energies (16 atoms, 96 k-points, bands at 4 k-points): 12 s on 4 vCPUs (AMD EPYC).", "Our DFT code, r²SCAN DFPT Γ-point phonons, permittivity and Born charges with their ground state (16 atoms, 40 k-points, further k-points of its own for the field's response): 46 s on 16 vCPUs (AMD EPYC).", "pydefect, finite-size charge corrections, 33 runs: 2 to 5 s each on 4 vCPUs (AMD EPYC), summing to 1.7 min.", "Our DFT code, r²SCAN single point, 7 runs (80 atoms, 1 k-point): from 14 s to 7.1 min (spin-polarised, charged cell) on 4 vCPUs (Intel Xeon), summing to 16 min.", "Our DFT code, r²SCAN single point with band energies (16 atoms, 96 k-points, bands at 15 k-points): 41 s on 4 vCPUs (Intel Xeon).", "Its runs, timed or not, include those on the perfect crystal, and any on an element, but not those behind its hull of competing phases."]}}